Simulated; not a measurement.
{"formula": "ZnTaO3", "space_group": "P-1", "property": "relaxed structure and formation energy", "method": {"name": "r²SCAN", "program": "dft", "known_error": "On oxides and halides in our tests, it missed measured formation enthalpies by 0.07 eV per atom and volumes by 1% on average. Its competing phases and elements may have used one too. Put on one zero, their energies agreed within 0.13 meV per atom in nine of ten, but about one magnetic run in fifty ended in another state."}, "notes": ["A learned potential took the relaxation's first steps, and DFT finished it. No distortion of lower symmetry was looked for, except any that an order of spins or orbitals brings, so the crystal may be unstable against one.", "The values with spin–orbit coupling rest on a further run, with no atom moved. All the others leave it out.", "The hull is built from a list of measured and predicted phases of these elements, in the same method. Most of those were relaxed by a learned potential and then loosely by DFT, which in a few left the potential's cell as it was.", "In our tests the cohesive energies of 22 transition metals missed by 0.4 eV per atom on average, and a compound carries its elements' errors in proportion.", "A label such as O1 counts that element's sites, in the structure's order.", "The formation energy is relative to hcp Zn, bcc Ta and O₂ molecules.", "Our list of phases has no other structure of this formula, so none was compared.", "The gap of an oxide of Zn, Cd, In or tetravalent Sn in r²SCAN is often half the real one."], "structure": {"cell": {"a": 3.841, "b": 3.895, "c": 9.362, "alpha": 89.49, "beta": 78.11, "gamma": 87.16}, "sites": [["Zn", "2i", 0.223, 0.2854, 0.0046], ["Ta", "2i", 0.3246, 0.9655, 0.3519], ["O", "2i", 0.2027, 0.0055, 0.5926], ["O", "2i", 0.3285, 0.4876, 0.3537], ["O", "2i", 0.4244, 0.9919, 0.1449]], "relaxed_in": "r²SCAN", "before_relaxation": {"source": "a calculated one from the Alexandria database", "space_group": "P-1", "cell": {"a": 3.88, "b": 3.93, "c": 9.494, "alpha": 89.7, "beta": 78.22, "gamma": 87.34}, "sites": [["Zn", "2i", 0.2226, 0.2855, 0.0054], ["Ta", "2i", 0.3235, 0.9663, 0.3526], ["O", "2i", 0.2031, 0.006, 0.5923], ["O", "2i", 0.3283, 0.4877, 0.3537], ["O", "2i", 0.4221, 0.9901, 0.1464]]}}, "values": {"formation_energy_eV_per_atom": -2.393, "energy_above_hull_meV_per_atom": 122, "cohesive_energy_eV_per_atom": 5.98, "band_gap_eV": 2.1, "gap_is_direct": false, "least_direct_gap_eV": 2.38, "density_g_per_cm3": 7.14, "volume_Å3_per_atom": 13.69, "magnetic_order": "none", "formation_energy_with_spin_orbit_eV_per_atom": -2.389, "band_gap_with_spin_orbit_eV": 2.09, "least_direct_gap_with_spin_orbit_eV": 2.38, "dimensions_of_bonding": 3, "is_polar": false, "nearest_neighbours_Å": {"Ta–O": 1.86, "Zn–O": 1.98}, "neighbours": {"Zn": "2 O at 1.98 and 2.01 Å (83° apart) and 1 Zn at 2.35 Å", "Ta": "6 O at 1.86 to 2.21 Å [TaO₆ octahedron, uneven bonds, angles 75 to 105°]", "O1": "3 Ta (1 at 1.98, 1 at 2.00 and 1 at 2.21 Å)", "O2": "2 Ta at 1.86 and 2.03 Å (179° apart)", "O3": "1 Ta at 1.90 Å and 2 Zn at 1.98 and 2.01 Å"}, "shortest_distances_of_other_pairs_Å": {"Ta–Ta": 3.33, "Zn–Ta": 3.55}, "lowest_mixture_of_other_formulas": [{"formula": "ZnTa2O6", "space_group": "Pbcn", "share_of_atoms": 0.9, "formation_energy_eV_per_atom": -2.794, "structure_is_from": "the Materials Project"}, {"formula": "Zn", "share_of_atoms": 0.1}], "energy_above_that_mixture_meV_per_atom": 122}, "notes_on_the_results": {"notes": ["Through its 6 O, Ta shares edges with 2 Ta, and corners with 4 Ta (Ta–O–Ta 150 to 179°). That count leaves out Zn.", "No moments survive from a start with parallel spins.", "The band gap is indirect, from the zone-boundary point k = (0, 0.5, −0.5) to Γ. The least direct gap lies at the zone-boundary point k = (0, 0.5, 0). Here k is in the reciprocal axes of the conventional cell."]}, "run_times": {"relaxation_and_ground_state": ["The learned potential PET-MAD, first guess at the structure, which DFT may not use (10 atoms): 13 s on 4 vCPUs (Intel Xeon).", "r²SCAN single point, 2 runs (10 atoms): 8 s (50 k-points) and 14 s (72 k-points, spin-polarised) on 4 vCPUs (AMD EPYC).", "r²SCAN relaxation, 2 runs (10 atoms): 7 s (72 k-points, 8 steps) and 7 s (288 k-points, 2 steps) on 16 vCPUs (AMD EPYC).", "r²SCAN single point with band energies (10 atoms, 72 k-points, bands at 242 k-points): 7 s on 16 vCPUs (AMD EPYC).", "r²SCAN single point with band energies (10 atoms, 72 k-points, bands at 48 k-points): 12 s on 4 vCPUs (AMD EPYC).", "r²SCAN+SOC single point with band energies (10 atoms, 50 k-points, bands at 13 k-points): 8 s on 16 vCPUs (AMD EPYC).", "Together these used 11 vCPU-minutes."]}}